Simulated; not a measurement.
{"formula": "Ni(VO)2(PO4)2", "space_group": "P2_1/c", "property": "infrared spectrum", "method": {"name": "r²SCAN+U (U = 2.4 eV on Ni and 1 eV on V), from the harmonic vibrations at Γ and the Born charges, with those charges from Berry phases, and with the electronic permittivity in HSE06", "program": "dft", "known_error": "In our tests of r²SCAN on 200 measured infrared and Raman lines of 41 crystals, half of the frequencies were within 1.6% and nine in ten within 7%, soft ones worst, but no intensity was compared with a measurement; none of those tests was on a magnet."}, "notes": ["In our tests HSE06's electronic permittivity was 5% below the measured one in MnO, and 7 to 25% below PBEsol+U's in four oxides.", "By symmetry, the optical modes are 21Ag + 21Bg, seen in Raman spectra alone; and 23Au + 22Bu, seen in infrared spectra alone.", "Only a few kinds of bond are examined in naming a mode's motion, so it may also stretch others.", "The lines are at their harmonic, transverse frequencies. Stability away from Γ wasn't calculated. Intensities are areas, averaged over directions and for a mole of the formula as it's written. A relative one has the largest as 100, and is null where symmetry forbids the line. Brackets give the direction of the field that is absorbed. Only the main shares of the kinetic energy are given.", "The remaining notes are on the crystal's structure and ground state.", "In our tests on oxides, the gap in r²SCAN with a U missed measured ones by 0.5 eV on average, and was about as often too wide as too narrow.", "r²SCAN+U can choose the wrong magnetic order, or give one to a crystal that really has none."], "values": {"infrared_active_lines": 45, "strongest_line_cm-1": 798, "its_intensity_km_per_mol": 3524, "total_intensity_km_per_mol": 17598, "highest_polar_longitudinal_frequency_cm-1": 1239, "lines": [{"frequency_cm-1": 97, "symmetry": "Bg", "relative_intensity": null, "raman_active": true, "kinetic_energy": "O 91%"}, {"frequency_cm-1": 123, "symmetry": "Ag", "relative_intensity": null, "raman_active": true, "kinetic_energy": "O 90%"}, {"frequency_cm-1": 127, "symmetry": "Au (∥ b)", "relative_intensity": 0, "raman_active": false, "kinetic_energy": "O 59%, Ni 33%"}, {"frequency_cm-1": 143, "symmetry": "Au (∥ b)", "relative_intensity": 0, "raman_active": false, "kinetic_energy": "O 54%, Ni 32%"}, {"frequency_cm-1": 144, "symmetry": "Bg", "relative_intensity": null, "raman_active": true, "kinetic_energy": "O 68%, V 22%"}, {"frequency_cm-1": 153, "symmetry": "Bu (⊥ b)", "relative_intensity": 0, "raman_active": false, "kinetic_energy": "O 60%, V 21%, Ni 16%"}, {"frequency_cm-1": 154, "symmetry": "Ag", "relative_intensity": null, "raman_active": true, "kinetic_energy": "O 56%, V 27%, P 17%"}, {"frequency_cm-1": 154, "symmetry": "Au (∥ b)", "relative_intensity": 0, "raman_active": false, "kinetic_energy": "Ni 36%, O 29%, V 27%"}, {"frequency_cm-1": 157, "symmetry": "Ag", "relative_intensity": null, "raman_active": true, "kinetic_energy": "O 54%, V 38%"}, {"frequency_cm-1": 176, "symmetry": "Bu (⊥ b)", "relative_intensity": 2, "raman_active": false, "kinetic_energy": "O 58%, Ni 33%"}, {"frequency_cm-1": 191, "symmetry": "Bg", "relative_intensity": null, "raman_active": true, "kinetic_energy": "O 85%"}, {"frequency_cm-1": 192, "symmetry": "Au (∥ b)", "relative_intensity": 0, "raman_active": false, "kinetic_energy": "O 52%, Ni 39%"}, {"frequency_cm-1": 193, "symmetry": "Bu (⊥ b)", "relative_intensity": 2, "raman_active": false, "kinetic_energy": "Ni 63%, O 24%"}, {"frequency_cm-1": 196, "symmetry": "Ag", "relative_intensity": null, "raman_active": true, "kinetic_energy": "O 49%, V 39%"}, {"frequency_cm-1": 207, "symmetry": "Bg", "relative_intensity": null, "raman_active": true, "kinetic_energy": "O 67%, P 20%"}, {"frequency_cm-1": 218, "symmetry": "Ag", "relative_intensity": null, "raman_active": true, "kinetic_energy": "O 75%, P 19%"}, {"frequency_cm-1": 219, "symmetry": "Au (∥ b)", "relative_intensity": 0, "raman_active": false, "kinetic_energy": "O 66%, Ni 18%"}, {"frequency_cm-1": 225, "symmetry": "Bu (⊥ b)", "relative_intensity": 3, "raman_active": false, "kinetic_energy": "O 52%, Ni 30%"}, {"frequency_cm-1": 232, "symmetry": "Bu (⊥ b)", "relative_intensity": 0, "raman_active": false, "kinetic_energy": "O 44%, Ni 37%, V 16%"}, {"frequency_cm-1": 233, "symmetry": "Au (∥ b)", "relative_intensity": 0, "raman_active": false, "kinetic_energy": "O 48%, Ni 37%"}, {"frequency_cm-1": 233, "symmetry": "Bg", "relative_intensity": null, "raman_active": true, "kinetic_energy": "O 64%, V 33%"}, {"frequency_cm-1": 257, "symmetry": "Bg", "relative_intensity": null, "raman_active": true, "kinetic_energy": "O 65%, V 31%"}, {"frequency_cm-1": 259, "symmetry": "Ag", "relative_intensity": null, "raman_active": true, "kinetic_energy": "O 90%"}, {"frequency_cm-1": 265, "symmetry": "Au (∥ b)", "relative_intensity": 0, "raman_active": false, "kinetic_energy": "O 59%, Ni 22%, V 17%"}, {"frequency_cm-1": 266, "symmetry": "Ag", "relative_intensity": null, "raman_active": true, "kinetic_energy": "O 49%, V 48%"}, {"frequency_cm-1": 268, "symmetry": "Bu (⊥ b)", "relative_intensity": 0, "raman_active": false, "kinetic_energy": "O 49%, Ni 32%"}, {"frequency_cm-1": 284, "symmetry": "Bg", "relative_intensity": null, "raman_active": true, "kinetic_energy": "O 63%, V 24%"}, {"frequency_cm-1": 284, "symmetry": "Bu (⊥ b)", "relative_intensity": 0, "raman_active": false, "kinetic_energy": "O 75%"}, {"frequency_cm-1": 293, "symmetry": "Au (∥ b)", "relative_intensity": 0, "raman_active": false, "kinetic_energy": "O 69%, V 21%"}, {"frequency_cm-1": 303, "symmetry": "Bu (⊥ b)", "relative_intensity": 2, "raman_active": false, "kinetic_energy": "O 65%, V 26%"}, {"frequency_cm-1": 309, "symmetry": "Au (∥ b)", "relative_intensity": 0, "raman_active": false, "kinetic_energy": "O 74%"}, {"frequency_cm-1": 318, "symmetry": "Au (∥ b)", "relative_intensity": 6, "raman_active": false, "kinetic_energy": "O 47%, V 39%"}, {"frequency_cm-1": 319, "symmetry": "Bg", "relative_intensity": null, "raman_active": true, "kinetic_energy": "O 70%, V 15%"}, {"frequency_cm-1": 319, "symmetry": "Ag", "relative_intensity": null, "raman_active": true, "kinetic_energy": "O 62%, P 21%, V 17%"}, {"frequency_cm-1": 320, "symmetry": "Bu (⊥ b)", "relative_intensity": 7, "raman_active": false, "kinetic_energy": "O 58%, V 24%"}, {"frequency_cm-1": 338, "symmetry": "Ag", "relative_intensity": null, "raman_active": true, "kinetic_energy": "O 79%, V 19%"}, {"frequency_cm-1": 346, "symmetry": "Bu (⊥ b)", "relative_intensity": 8, "raman_active": false, "kinetic_energy": "O 77%"}, {"frequency_cm-1": 348, "symmetry": "Bg", "relative_intensity": null, "raman_active": true, "kinetic_energy": "O 74%, V 23%"}, {"frequency_cm-1": 360, "symmetry": "Ag", "relative_intensity": null, "raman_active": true, "kinetic_energy": "O 84%"}, {"frequency_cm-1": 363, "symmetry": "Au (∥ b)", "relative_intensity": 0, "raman_active": false, "kinetic_energy": "O 82%"}, {"frequency_cm-1": 364, "symmetry": "Bu (⊥ b)", "relative_intensity": 11, "raman_active": false, "kinetic_energy": "O 70%, V 20%"}, {"frequency_cm-1": 371, "symmetry": "Bu (⊥ b)", "relative_intensity": 14, "raman_active": false, "kinetic_energy": "O 78%"}, {"frequency_cm-1": 378, "symmetry": "Bg", "relative_intensity": null, "raman_active": true, "kinetic_energy": "O 80%, V 15%"}, {"frequency_cm-1": 385, "symmetry": "Ag", "relative_intensity": null, "raman_active": true, "kinetic_energy": "O 89%"}, {"frequency_cm-1": 386, "symmetry": "Au (∥ b)", "relative_intensity": 2, "raman_active": false, "kinetic_energy": "O 69%, Ni 23%"}, {"frequency_cm-1": 401, "symmetry": "Bg", "relative_intensity": null, "raman_active": true, "kinetic_energy": "O 53%, V 45%"}, {"frequency_cm-1": 412, "symmetry": "Bg", "relative_intensity": null, "raman_active": true, "kinetic_energy": "O 76%, V 18%"}, {"frequency_cm-1": 419, "symmetry": "Ag", "relative_intensity": null, "raman_active": true, "kinetic_energy": "O 79%, V 19%"}, {"frequency_cm-1": 419, "symmetry": "Au (∥ b)", "relative_intensity": 22, "raman_active": false, "kinetic_energy": "V 56%, O 37%"}, {"frequency_cm-1": 420, "symmetry": "Bu (⊥ b)", "relative_intensity": 25, "raman_active": false, "kinetic_energy": "O 73%, V 22%"}, {"frequency_cm-1": 446, "symmetry": "Au (∥ b)", "relative_intensity": 6, "raman_active": false, "kinetic_energy": "O 81%"}, {"frequency_cm-1": 456, "symmetry": "Ag", "relative_intensity": null, "raman_active": true, "kinetic_energy": "O 83%"}, {"frequency_cm-1": 463, "symmetry": "Au (∥ b)", "relative_intensity": 4, "raman_active": false, "kinetic_energy": "O 75%, P 17%"}, {"frequency_cm-1": 474, "symmetry": "Bg", "relative_intensity": null, "raman_active": true, "kinetic_energy": "O 78%"}, {"frequency_cm-1": 490, "symmetry": "Bu (⊥ b)", "relative_intensity": 7, "raman_active": false, "kinetic_energy": "O 78%"}, {"frequency_cm-1": 527, "symmetry": "Au (∥ b)", "relative_intensity": 1, "raman_active": false, "kinetic_energy": "O 65%, P 32%"}, {"frequency_cm-1": 560, "symmetry": "Bu (⊥ b)", "relative_intensity": 0, "raman_active": false, "kinetic_energy": "O 56%, P 31%"}, {"frequency_cm-1": 563, "symmetry": "Bg", "relative_intensity": null, "raman_active": true, "kinetic_energy": "O 68%, P 32%"}, {"frequency_cm-1": 570, "symmetry": "Ag", "relative_intensity": null, "raman_active": true, "kinetic_energy": "O 62%, P 27%"}, {"frequency_cm-1": 604, "symmetry": "Bu (⊥ b)", "relative_intensity": 3, "raman_active": false, "kinetic_energy": "O 62%, P 32%"}, {"frequency_cm-1": 608, "symmetry": "Ag", "relative_intensity": null, "raman_active": true, "kinetic_energy": "O 63%, P 29%"}, {"frequency_cm-1": 619, "symmetry": "Ag", "relative_intensity": null, "raman_active": true, "kinetic_energy": "O 68%, P 26%"}, {"frequency_cm-1": 620, "symmetry": "Bg", "relative_intensity": null, "raman_active": true, "kinetic_energy": "O 70%, P 28%"}, {"frequency_cm-1": 621, "symmetry": "Au (∥ b)", "relative_intensity": 0, "raman_active": false, "kinetic_energy": "O 65%, P 31%"}, {"frequency_cm-1": 627, "symmetry": "Bu (⊥ b)", "relative_intensity": 0, "raman_active": false, "kinetic_energy": "O 65%, P 25%"}, {"frequency_cm-1": 631, "symmetry": "Au (∥ b)", "relative_intensity": 2, "raman_active": false, "kinetic_energy": "O 65%, P 25%"}, {"frequency_cm-1": 644, "symmetry": "Bg", "relative_intensity": null, "raman_active": true, "kinetic_energy": "O 66%, P 22%"}, {"frequency_cm-1": 798, "symmetry": "Bu (⊥ b)", "relative_intensity": 100, "raman_active": false, "kinetic_energy": "O 81%, V 17%"}, {"frequency_cm-1": 803, "symmetry": "Ag", "relative_intensity": null, "raman_active": true, "kinetic_energy": "O 81%, V 16%"}, {"frequency_cm-1": 895, "symmetry": "Au (∥ b)", "relative_intensity": 6, "raman_active": false, "kinetic_energy": "O 72%, V 22%"}, {"frequency_cm-1": 896, "symmetry": "Bg", "relative_intensity": null, "raman_active": true, "kinetic_energy": "O 69%, V 22%"}, {"frequency_cm-1": 948, "symmetry": "Ag", "relative_intensity": null, "raman_active": true, "kinetic_energy": "O 62%, P 38%", "motion": "stretches P–O"}, {"frequency_cm-1": 953, "symmetry": "Au (∥ b)", "relative_intensity": 35, "raman_active": false, "kinetic_energy": "O 63%, P 37%", "motion": "stretches P–O"}, {"frequency_cm-1": 970, "symmetry": "Bu (⊥ b)", "relative_intensity": 40, "raman_active": false, "kinetic_energy": "O 72%, P 28%", "motion": "stretches P–O"}, {"frequency_cm-1": 972, "symmetry": "Bg", "relative_intensity": null, "raman_active": true, "kinetic_energy": "O 75%, P 24%", "motion": "stretches P–O"}, {"frequency_cm-1": 989, "symmetry": "Bu (⊥ b)", "relative_intensity": 67, "raman_active": false, "kinetic_energy": "O 65%, P 34%", "motion": "stretches P–O"}, {"frequency_cm-1": 1011, "symmetry": "Ag", "relative_intensity": null, "raman_active": true, "kinetic_energy": "O 76%, P 23%", "motion": "stretches P–O"}, {"frequency_cm-1": 1027, "symmetry": "Au (∥ b)", "relative_intensity": 0, "raman_active": false, "kinetic_energy": "O 91%", "motion": "stretches P–O"}, {"frequency_cm-1": 1036, "symmetry": "Bg", "relative_intensity": null, "raman_active": true, "kinetic_energy": "O 66%, P 32%", "motion": "stretches P–O"}, {"frequency_cm-1": 1064, "symmetry": "Au (∥ b)", "relative_intensity": 54, "raman_active": false, "kinetic_energy": "O 63%, P 37%", "motion": "stretches P–O"}, {"frequency_cm-1": 1068, "symmetry": "Ag", "relative_intensity": null, "raman_active": true, "kinetic_energy": "O 63%, P 37%", "motion": "stretches P–O"}, {"frequency_cm-1": 1069, "symmetry": "Bu (⊥ b)", "relative_intensity": 36, "raman_active": false, "kinetic_energy": "O 88%", "motion": "stretches P–O"}, {"frequency_cm-1": 1076, "symmetry": "Bg", "relative_intensity": null, "raman_active": true, "kinetic_energy": "O 86%", "motion": "stretches P–O"}, {"frequency_cm-1": 1089, "symmetry": "Ag", "relative_intensity": null, "raman_active": true, "kinetic_energy": "O 85%", "motion": "stretches P–O"}, {"frequency_cm-1": 1141, "symmetry": "Au (∥ b)", "relative_intensity": 4, "raman_active": false, "kinetic_energy": "O 74%, P 25%", "motion": "stretches P–O"}, {"frequency_cm-1": 1150, "symmetry": "Bg", "relative_intensity": null, "raman_active": true, "kinetic_energy": "O 66%, P 33%", "motion": "stretches P–O"}, {"frequency_cm-1": 1167, "symmetry": "Bu (⊥ b)", "relative_intensity": 26, "raman_active": false, "kinetic_energy": "O 65%, P 35%", "motion": "stretches P–O"}]}, "structure": {"cell": {"a": 7.278, "b": 7.261, "c": 7.362, "beta": 120.01}, "sites": [["Ni", "2a", 0, 0, 0], ["V", "4e", 0.2596, 0.2226, 0.4589], ["P", "4e", 0.252, 0.6244, 0.2502], ["O", "4e", 0.0552, 0.7478, 0.6469], ["O", "4e", 0.2247, 0.0018, 0.9056], ["O", "4e", 0.231, 0.1576, 0.2307], ["O", "4e", 0.2651, 0.5081, 0.0861], ["O", "4e", 0.4429, 0.7493, 0.8626]], "relaxed_in": "r²SCAN+U (U = 2.4 eV on Ni and 1 eV on V)", "starting_structure": "a calculated one from the Materials Project"}, "ground_state": {"method": "r²SCAN+U", "program": "dft", "energy_above_hull_meV_per_atom": 0, "magnetic_order": "antiferromagnetic"}, "notes_on_the_results": {"notes": ["The Born charges, as means over directions and each element's atoms, are 2.24 for Ni, 4.53 for V, 4.61 for P and −2.05 for O. A line's dipole needn't follow from the mean Born charges, since their principal values run from 3.46 to 5.65 for V and from −4.44 to −0.72 for O."]}, "run_times": {"this_property": ["r²SCAN+U finite-difference Γ-point phonons with their ground state (60 atoms, 24 k-points, spin-polarised): 3.9 h on 16 vCPUs (AMD EPYC).", "r²SCAN+U single point with Berry-phase polarisation, 46 runs (60 atoms, 48 k-points, spin-polarised): 6.2 to 25 min each on 16 vCPUs (AMD EPYC), summing to 11 h.", "HSE06 single point (60 atoms, 8 k-points, spin-polarised): 24 min on 16 vCPUs (AMD EPYC).", "HSE06 DFPT permittivity and Born charges with their ground state (60 atoms, 8 k-points, spin-polarised): 81 min on 32 vCPUs (AMD EPYC).", "Together these used 289 vCPU-hours."]}}